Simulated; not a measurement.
{"material": "amorphous SiO₂/largely crystalline HfO₂ with an oxide layer of 75% Tl and 25% Sc", "family": "dipole layers between amorphous silica and largely crystalline hafnia", "design": {"dopant": "Sc", "codopant": "Tl", "share": 75}, "added_cations_1e14_per_cm2": {"Sc": 1.81, "Tl": 5.44}, "method": "Learned potentials made this structure. NEP89 quenched the two films, and PET-MAD relaxed them, and then, with every mass set to 25 u, melted the middle of the stack at 5000 K, held it at 3200 K for 4.5 ps, cooled it to 1400 K in 9 ps and then to 100 K, and relaxed it. r²SCAN at 500 eV (PAW, Γ point, dipole correction) then relaxed it for up to 12 steps, towards 0.12 eV/Å. Atoms tagged 0 stayed where the potentials put them, and those tagged 2 moved as one body. The undoped stacks' and crystalline oxides' values were calculated beforehand in the DFT code, with the same PAW files. A threshold shift is the vacuum step of a blank, which is the same stack with a layer of HfO₂, less this stack's.", "check_against_measurements": "This method missed its check: for six elements, differences between mean shifts were 0.32 V off, where 0.25 was allowed and predicting no change gives 0.44. That supports a large change's direction, and not its size. The other quantities are unchecked. Measured with Sc alone, in other stacks: −0.05 V for a whole film of its oxide, with fixed charge taken out (Adachi et al., ECS Transactions 11(4), 157, 2007). No measured shift was compared for Tl.", "limits": "There is no silicon channel, gate metal or fixed charge, and the layer was put at the interface by hand. The potentials have no explicit long-range electrostatics. PET-MAD's energies favour large dipoles more than r²SCAN's do, so it probably exaggerates differences between layers. The slab's free faces can set its gap. The melt's height is fixed by an assumed volume for each oxide, which the added thickness mostly repeats.", "note": "This is one small glass. Its step scatters from glass to glass by 0.6 to 1.2 V, depending on the layer, so only the mean of many is a prediction. A state's shares are as the DFT code divides it among the atoms, and another division would give other shares.", "zero_of_the_shifts": "The blank only adds HfO₂ to HfO₂, which should shift nothing, yet its vacuum step lies 0.26 ± 0.05 V from that of the stack with no layer, for an unknown cause. So the zero of these shifts is unsure by about that much, and those from the blank were mostly more negative than the measured ones.", "threshold_shift_of_all_cells_V": {"mean": -1.043, "standard_error": 0.072, "cells": 125, "mean_from_the_stack_with_no_layer": -0.776}, "r2SCAN": {"vacuum_step_hafnia_less_silica_eV": -0.977, "slab_gap_eV": 3.104, "highest_filled_state_shares": {"Si": 0.03, "O": 0.63, "Hf": 0.0, "Sc": 0.0, "Tl": 0.33}, "lowest_empty_state_shares": {"Si": 0.02, "O": 0.25, "Hf": 0.0, "Sc": 0.01, "Tl": 0.73}, "threshold_shift_V": -0.628, "largest_force_left_eV_per_angstrom": 1.746, "dopants": {"Sc": {"effective_coordination_number": 5.31, "oxygen_bond_angstrom": 2.104, "share_of_its_oxygens_on_Si": 0.22, "share_of_its_oxygens_on_Hf": 0.89}, "Tl": {"effective_coordination_number": 2.15, "oxygen_bond_angstrom": 2.487, "share_of_its_oxygens_on_Si": 0.8, "share_of_its_oxygens_on_Hf": 0.3}}, "Si_O_Si_bridges": 42, "oxygens_on_one_Si": 12, "O_O_bonds": 0}, "structure_from_the_learned_potentials": {"cell_angstrom": [10.5, 10.5, 29.0], "elements": "Si Si O O Si O O Si O Si Si Si O O O O Si Si O O O O Si O O O O O Si O Si O O O O O Si O Si O Si O O O O O O O O O Si O Si Si Si Si O Si O O O O O Si Si O O O O O O Si O Hf O Hf O O O O O O O O O Hf O Hf Hf O O O O O O Hf Hf O Hf Hf O O O O O O Hf Hf O Hf Hf Hf O O Hf O Hf O O Hf O Hf O O Hf Hf O Hf O O O O O O Hf O O O O Hf O Hf O O Sc O Sc Tl O O Tl O O Tl Tl O Tl Tl", "tags": "01100001000110100010110101011010010101101011100000010111000111101101010122212111112121121221121211112112222111212221222222221211222111221122111111111111111111", "positions_angstrom": [[4.136, 7.156, 6.258], [5.059, 8.444, 15.445], [7.86, 3.945, 11.266], [8.192, 3.64, 8.577], [0.783, 10.255, 5.91], [3.46, 0.611, 8.943], [5.888, 6.121, 8.477], [4.289, 5.977, 11.186], [10.328, 5.417, 7.855], [1.398, 2.364, 6.404], [1.23, 7.497, 5.83], [5.289, 6.036, 13.888], [8.508, 9.234, 11.262], [1.045, 3.868, 5.98], [2.392, 2.711, 9.904], [9.166, 0.664, 8.776], [3.33, 0.616, 7.335], [4.938, 7.411, 8.874], [4.11, 6.199, 12.756], [4.761, 0.127, 6.796], [2.503, 9.033, 17.828], [10.276, 9.031, 18.288], [5.347, 4.935, 7.455], [3.056, 0.655, 11.662], [4.253, 4.158, 8.364], [5.62, 7.6, 14.195], [7.31, 9.97, 7.012], [1.297, 6.536, 9.863], [8.974, 7.776, 10.853], [4.71, 5.647, 6.139], [8.932, 3.826, 10.035], [0.608, 2.029, 7.785], [0.932, 1.259, 5.275], [1.042, 0.538, 9.979], [3.703, 7.352, 7.817], [3.254, 4.92, 10.606], [5.804, 9.42, 7.08], [4.886, 2.669, 10.54], [7.087, 5.324, 11.685], [8.168, 1.87, 6.63], [10.499, 1.472, 9.189], [9.794, 10.191, 6.507], [7.35, 7.499, 16.841], [6.229, 9.549, 15.716], [1.154, 5.162, 12.402], [0.265, 6.257, 5.386], [1.03, 7.616, 7.459], [5.348, 8.243, 6.012], [2.071, 10.156, 6.929], [5.714, 8.797, 8.584], [7.937, 3.423, 7.003], [9.91, 2.547, 10.254], [8.584, 0.428, 7.254], [2.579, 1.105, 10.21], [3.8, 3.585, 9.829], [0.518, 5.928, 11.191], [6.418, 3.913, 6.826], [10.377, 4.962, 6.293], [2.784, 7.264, 5.402], [4.376, 7.395, 10.382], [10.242, 7.268, 11.785], [7.798, 6.681, 11.206], [9.885, 5.069, 10.356], [0.256, 6.779, 8.624], [3.019, 9.909, 16.546], [5.695, 5.249, 10.921], [2.973, 2.084, 6.706], [9.473, 7.592, 9.272], [0.846, 8.879, 5.059], [6.667, 5.366, 13.27], [8.918, 4.305, 6.048], [7.675, 9.004, 16.377], [3.623, 0.336, 23.877], [10.242, 7.333, 22.413], [6.109, 2.084, 22.113], [8.615, 5.678, 19.784], [6.106, 5.583, 22.12], [4.583, 5.392, 18.17], [4.542, 2.407, 18.253], [9.961, 2.165, 18.329], [4.725, 7.149, 20.22], [7.744, 9.883, 17.77], [0.857, 9.082, 22.121], [1.939, 2.21, 18.258], [0.855, 5.584, 22.126], [3.179, 5.675, 16.483], [4.74, 0.485, 20.19], [2.33, 2.084, 23.505], [5.96, 0.432, 18.473], [8.871, 3.832, 23.882], [8.832, 2.089, 21.917], [1.569, 6.914, 16.381], [9.982, 0.35, 20.22], [3.585, 2.091, 21.921], [7.422, 0.297, 20.01], [10.242, 3.833, 22.41], [3.274, 2.064, 19.866], [2.146, 3.801, 20.2], [0.681, 3.829, 18.738], [8.551, 2.03, 19.799], [6.107, 9.082, 22.118], [4.664, 5.239, 15.103], [9.959, 3.893, 20.294], [3.583, 9.081, 21.924], [3.62, 3.833, 23.879], [8.829, 5.582, 21.925], [2.328, 5.582, 23.51], [3.521, 9.061, 19.752], [5.251, 9.02, 18.66], [8.734, 9.141, 19.708], [2.328, 9.082, 23.508], [0.854, 7.284, 18.286], [8.871, 0.336, 23.872], [8.87, 7.333, 23.883], [7.577, 9.082, 23.506], [9.972, 7.317, 20.24], [10.245, 0.334, 22.404], [6.43, 3.832, 23.931], [3.58, 5.582, 21.923], [7.579, 2.084, 23.502], [3.62, 7.332, 23.878], [4.995, 0.334, 22.407], [6.432, 0.335, 23.931], [1.18, 3.832, 23.937], [3.337, 5.556, 19.875], [7.577, 5.582, 23.508], [4.637, 7.425, 16.644], [6.045, 3.803, 18.792], [1.182, 0.334, 23.931], [1.18, 7.335, 23.941], [6.429, 7.334, 23.934], [2.541, 3.869, 16.011], [2.249, 0.241, 19.852], [2.235, 7.402, 19.787], [4.992, 3.833, 22.406], [8.831, 9.079, 21.923], [4.709, 3.881, 20.327], [2.058, 5.369, 18.274], [0.857, 2.085, 22.118], [4.992, 7.331, 22.407], [7.162, 5.385, 18.306], [5.973, 7.089, 18.294], [7.502, 7.492, 19.679], [7.103, 2.163, 18.237], [3.111, 2.139, 16.671], [7.481, 3.794, 20.195], [0.707, 0.419, 18.504], [4.762, 2.087, 12.74], [4.277, 0.348, 17.013], [8.868, 9.085, 15.314], [9.735, 6.652, 14.96], [3.596, 9.175, 15.172], [1.873, 0.5, 16.205], [8.496, 0.026, 13.475], [1.779, 9.489, 12.94], [10.039, 5.59, 18.278], [6.771, 0.203, 10.393], [1.018, 2.977, 12.903]]}, "structure_after_r2SCAN": {"cell_angstrom": [10.5, 10.5, 29.0], "elements": "Si Si O O Si O O Si O Si Si Si O O O O Si Si O O O O Si O O O O O Si O Si O O O O O Si O Si O Si O O O O O O O O O Si O Si Si Si Si O Si O O O O O Si Si O O O O O O Si O Hf O Hf O O O O O O O O O Hf O Hf Hf O O O O O O Hf Hf O Hf Hf O O O O O O Hf Hf O Hf Hf Hf O O Hf O Hf O O Hf O Hf O O Hf Hf O Hf O O O O O O Hf O O O O Hf O Hf O O Sc O Sc Tl O O Tl O O Tl Tl O Tl Tl", "tags": "01100001000110100010110101011010010101101011100000010111000111101101010122212111112121121221121211112112222111212221222222221211222111221122111111111111111111", "positions_angstrom": [[4.136, 7.156, 6.258], [5.969, 8.956, 15.303], [7.901, 4.0, 11.212], [8.192, 3.64, 8.577], [0.783, 10.255, 5.91], [3.46, 0.611, 8.943], [5.888, 6.121, 8.477], [4.347, 5.969, 11.209], [10.328, 5.417, 7.855], [1.398, 2.364, 6.404], [1.23, 7.497, 5.83], [5.604, 6.396, 13.808], [8.282, 9.308, 11.007], [1.045, 3.868, 5.98], [2.434, 2.687, 9.942], [9.166, 0.664, 8.776], [3.33, 0.616, 7.335], [4.938, 7.411, 8.874], [4.31, 6.43, 12.784], [4.761, 0.127, 6.796], [3.96, 9.832, 18.13], [11.655, 9.926, 18.536], [5.347, 4.935, 7.455], [3.14, 0.553, 11.639], [4.253, 4.158, 8.364], [5.883, 7.958, 14.049], [7.31, 9.97, 7.012], [1.282, 6.623, 9.887], [8.851, 7.88, 10.642], [4.71, 5.647, 6.139], [9.002, 3.862, 10.013], [0.608, 2.029, 7.785], [0.932, 1.259, 5.275], [1.046, 0.53, 9.982], [3.703, 7.352, 7.817], [3.291, 4.84, 10.772], [5.804, 9.42, 7.08], [4.95, 2.631, 10.498], [7.162, 5.405, 11.547], [8.168, 1.87, 6.63], [10.508, 1.465, 9.192], [9.794, 10.191, 6.507], [8.69, 8.504, 16.946], [7.285, 9.877, 15.106], [1.234, 5.71, 12.572], [0.265, 6.257, 5.386], [1.03, 7.616, 7.459], [5.348, 8.243, 6.012], [2.071, 10.156, 6.929], [5.714, 8.797, 8.584], [7.937, 3.423, 7.003], [9.929, 2.56, 10.225], [8.584, 0.428, 7.254], [2.586, 1.071, 10.234], [3.837, 3.555, 9.842], [0.458, 6.132, 11.237], [6.418, 3.913, 6.826], [10.377, 4.962, 6.293], [2.784, 7.264, 5.402], [4.355, 7.362, 10.372], [10.056, 7.451, 11.663], [7.71, 6.718, 10.81], [9.979, 5.065, 10.443], [0.256, 6.779, 8.624], [4.346, 10.727, 16.813], [5.702, 5.18, 10.943], [2.973, 2.084, 6.706], [9.458, 7.635, 9.123], [0.846, 8.879, 5.059], [6.912, 5.677, 13.141], [8.918, 4.305, 6.048], [8.718, 9.878, 16.014], [5.165, 1.191, 24.138], [11.785, 8.188, 22.675], [7.651, 2.939, 22.374], [10.131, 6.476, 19.996], [7.649, 6.438, 22.382], [6.015, 6.254, 18.41], [5.99, 3.277, 18.394], [11.458, 3.007, 18.572], [6.302, 8.027, 20.454], [8.619, 11.17, 17.007], [2.4, 9.937, 22.382], [3.432, 2.937, 18.656], [2.397, 6.439, 22.388], [4.36, 6.515, 16.879], [6.311, 1.335, 20.404], [3.872, 2.94, 23.766], [7.408, 1.327, 18.43], [10.413, 4.688, 24.143], [10.374, 2.944, 22.179], [2.866, 7.759, 16.712], [11.492, 1.218, 20.518], [5.127, 2.946, 22.182], [9.024, 0.98, 19.831], [11.784, 4.689, 22.672], [4.845, 2.882, 20.136], [3.733, 4.657, 20.378], [2.279, 4.68, 18.911], [10.067, 2.871, 19.998], [7.65, 9.938, 22.379], [5.119, 5.638, 15.096], [11.506, 4.756, 20.513], [5.125, 9.937, 22.186], [5.163, 4.688, 24.141], [10.371, 6.438, 22.186], [3.871, 6.437, 23.771], [5.079, 9.939, 20.018], [6.717, 9.875, 18.739], [10.278, 9.941, 20.057], [3.871, 9.937, 23.77], [2.32, 8.212, 18.688], [10.414, 1.191, 24.133], [10.412, 8.188, 24.145], [9.12, 9.937, 23.767], [11.521, 8.144, 20.502], [11.788, 1.189, 22.666], [7.972, 4.687, 24.192], [5.122, 6.438, 22.185], [9.122, 2.94, 23.763], [5.162, 8.188, 24.14], [6.538, 1.189, 22.668], [7.974, 1.19, 24.192], [2.722, 4.687, 24.198], [4.872, 6.462, 20.181], [9.12, 6.437, 23.77], [5.987, 8.022, 16.65], [7.523, 4.681, 19.022], [2.725, 1.19, 24.193], [2.722, 8.191, 24.202], [7.972, 8.189, 24.195], [3.298, 4.717, 16.946], [3.794, 1.046, 20.157], [3.768, 8.346, 20.178], [6.534, 4.688, 22.667], [10.374, 9.935, 22.184], [6.267, 4.716, 20.585], [3.458, 6.444, 18.758], [2.4, 2.94, 22.379], [6.535, 8.186, 22.669], [8.632, 6.26, 18.492], [7.45, 7.974, 18.435], [9.039, 8.364, 19.797], [8.568, 3.058, 18.512], [4.423, 2.985, 16.969], [9.01, 4.671, 20.396], [2.201, 1.267, 18.794], [4.842, 1.941, 12.684], [5.666, 1.174, 17.079], [9.909, 9.806, 14.947], [10.679, 7.395, 15.597], [4.613, 9.882, 15.414], [3.154, 1.339, 16.681], [9.156, 0.325, 12.855], [2.339, 9.2, 13.043], [11.484, 6.462, 18.494], [6.702, 0.41, 10.179], [2.364, 4.028, 13.438]]}, "run_times": ["melt and quench of 2 cells with the learned potential PET-MAD, 64 runs (158 atoms): 2,250 to 5,019 s each on 4 vCPUs (AMD EPYC, Intel Xeon).", "r²SCAN relaxation, 125 runs (158 atoms): 89 to 966 s each on 16 vCPUs (AMD EPYC, Intel Xeon).", "HSE06 single point, 4 runs (158 atoms): 521 to 695 s each on 16 vCPUs (AMD EPYC, Intel Xeon)."]}